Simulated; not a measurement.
{"formula": "Sc(OH)I2·5H2O", "space_group": "P-1", "property": "spin–orbit splittings at the band edges", "method": {"name": "r²SCAN with spin–orbit coupling", "program": "dft", "known_error": "In our tests on 11 semiconductors with no atom heavier than tellurium, r²SCAN's split-off energies were typically 5% under the measured ones (in Carrier and Wei, arXiv:cond-mat/0403409), while its gaps are usually too narrow, and its spin splittings have had only one test against measurement (Sakano et al., arXiv:1205.3005)."}, "notes": ["The bands, and so the gap, were made self-consistent with spin–orbit coupling, with no atom moved.", "The crystal has an inversion, which with time reversal keeps every level twofold, so no band's spins are split.", "Coordinates of k are in the reciprocal axes of the conventional cell.", "The remaining notes are on the crystal's structure and ground state.", "In a crystal of molecules, the gap in r²SCAN+rVV10 was typically 35 to 45% narrower than by G₀W₀ in our tests.", "With spin–orbit coupling a gap in r²SCAN+rVV10 is usually too narrow, so it needn't be nearer the real one than the gap without."], "caution": "The crystal's structure or ground state is in some doubt; see the notes after the results.", "values": {"r²SCAN_gap_without_the_coupling_eV": 3.94, "r²SCAN_gap_with_the_coupling_eV": 3.81, "valence_top_at": "near k = (0.09, 0.34, −0.24)", "conduction_bottom_at": "Γ", "valence_spin_splitting_meV": 0, "valence_spin_splitting_coefficient_α_eV_Å": 0, "conduction_spin_splitting_meV": 0, "conduction_spin_splitting_coefficient_α_eV_Å": 0}, "structure": {"cell": {"a": 7.752, "b": 8.583, "c": 8.92, "alpha": 73.9, "beta": 65.57, "gamma": 76.67}, "sites": [["Sc", "2i", 0.0402, 0.1573, 0.3312], ["O", "2i", 0.0709, 0.9044, 0.4104], ["O", "2i", 0.0444, 0.92, 0.839], ["O", "2i", 0.1055, 0.3518, 0.097], ["O", "2i", 0.1221, 0.3512, 0.3972], ["O", "2i", 0.2376, 0.6862, 0.6312], ["O", "2i", 0.3458, 0.0935, 0.2079], ["H", "2i", 0.1329, 0.8296, 0.3331], ["H", "2i", 0.1185, 0.8452, 0.9029], ["H", "2i", 0.089, 0.0259, 0.8079], ["H", "2i", 0.1584, 0.4518, 0.0786], ["H", "2i", 0.1631, 0.3178, 0.9887], ["H", "2i", 0.1649, 0.3228, 0.4915], ["H", "2i", 0.2485, 0.5682, 0.6728], ["H", "2i", 0.1865, 0.4439, 0.3191], ["H", "2i", 0.3524, 0.7064, 0.5303], ["H", "2i", 0.4379, 0.1673, 0.1274], ["H", "2i", 0.4193, 0.9886, 0.2346], ["I", "2i", 0.2927, 0.687, 0.0867], ["I", "2i", 0.326, 0.2486, 0.7003]], "relaxed_in": "r²SCAN+rVV10", "starting_structure": "a calculated one from the Materials Project"}, "ground_state": {"method": "r²SCAN+rVV10", "program": "dft", "energy_above_hull_meV_per_atom": 0, "magnetic_order": "none"}, "notes_on_the_results": {"notes": ["Without the coupling, neither edge is a threefold level that lies clear of the other bands, so no split-off energy is given.", "The remaining notes are on the crystal's structure and ground state.", "The crystal's relaxation moved far from the starting structure."]}, "run_times": {"this_property": ["r²SCAN single point, 2 runs (40 atoms): 8 s (3×3×3 k-mesh) and 18 s (80 k-points) on 16 vCPUs (AMD EPYC).", "r²SCAN single point with band energies, 2 runs (40 atoms, 3×3×3 k-mesh): 12 s (bands at 23 k-points) and 19 s (bands at 93 k-points) on 16 vCPUs (AMD EPYC).", "r²SCAN+SOC single point with band energies (40 atoms, 3×3×3 k-mesh, with a search for the band edges over many further k-points): 24 s on 16 vCPUs (AMD EPYC).", "Together these used 22 vCPU-minutes."]}}